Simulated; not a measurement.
{"formula": "K4P2O7", "space_group": "P6_3/mmc", "property": "surface energy and band edges", "of": {"face": "(1 1 -2 3)", "terminations": ["O (out of K3O3), with P (out of PO) at 0.87 Å, O at 1.09 Å, KO (out of K3O3) at 1.31 Å, O (out of PO) at 1.73 Å, K at 1.95 Å, PO at 2.16 Å, O at 2.36 Å, K3O2 (out of K3O3) at 2.58 Å and O at 2.82 Å beneath it as cut", "O (out of K3O3), with P (out of PO) at 0.87 Å, O at 1.09 Å, K2O2 (out of K3O3) at 1.31 Å, O (out of PO) at 1.73 Å, K at 1.95 Å, PO at 2.16 Å, O at 2.36 Å, K3O2 (out of K3O3) at 2.58 Å and O at 2.82 Å beneath it as cut"]}, "method": {"name": "r²SCAN on a slab", "program": "dft"}, "notes": ["The cut isn't flat, but goes round some atoms.", "The cut breaks 22.0 K–O (2.59 to 3.42 Å) and 1.7 P–O (1.61 Å) bonds per nm², for the two new faces together.", "The slab's two sides differ, so its energy and stress are their means, and any pair of numbers is in the order of the terminations.", "The slab is bare and stoichiometric. A learned potential (PET-OMat) chose its cut and starting positions, from which r²SCAN relaxed it, with its middle held.", "The remaining notes are on the crystal's structure and ground state.", "A real form can lie above another if it is made at high pressure or temperature. DFT can also misrank two forms, as r²SCAN puts rutile above anatase, and hcp Co above bcc.", "The gap in r²SCAN is typically 20 to 30% too narrow, by our tests."], "caution": "Some of these results are doubtful; see the notes after them.", "values": {"mean_surface_energy_J_per_m2": null, "ionisation_energy_eV": null, "electron_affinity_eV": null}, "structure": {"cell": {"a": 5.917, "c": 14.882}, "sites": [["K", "2a", 0, 0, 0], ["K", "2b", 0, 0, 0.25], ["K", "4f", "1/3", "2/3", 0.5794], ["P", "4f", "1/3", "2/3", 0.1421], ["O", "2c", "1/3", "2/3", 0.25], ["O", "12k", 0.1909, 0.3818, 0.1136]], "relaxed_in": "r²SCAN", "starting_structure": "a measured one from the Crystallography Open Database", "slab": {"atoms": 130, "thickness_A": 12.7, "surface_cell": {"a": 10.25, "b": 18.07, "gamma": 73.5}}}, "ground_state": {"method": "r²SCAN", "program": "dft", "energy_above_hull_meV_per_atom": 23, "magnetic_order": "none"}, "notes_on_the_results": {"notes": ["More than 3.5 Å below the face, neighbouring atoms move 0.5 Å against each other as the slab relaxes, so it may no longer be a piece of this crystal. So its figures are unreliable, and none is given as a value.", "The remaining notes are on the crystal's structure and ground state.", "The crystal lies 23 meV per atom above another structure of this formula, one built by analogy with a form of K₃LiP₂O₇, in space group C2."], "on_the_method": {"known_error": "None applies, since it gives no value."}}, "run_times": {"this_property": ["The learned potential PET-OMat, first guess at the structure, which DFT may not use (26 atoms): 8 s on 4 vCPUs (AMD EPYC).", "The learned potential PET-OMat, screening and relaxations of candidate slabs, 6 runs: from 11 s (at most 128 atoms) to 21 min (at most 128 atoms, 9 faces) on 16 vCPUs (AMD EPYC), summing to 55 min.", "r²SCAN relaxation in a fixed cell, 5 runs (cell with vacuum): from 33 s (52 atoms, 6 k-points, 4 steps) to 3.8 min (130 atoms, 2 k-points, 17 steps) on 16 vCPUs (AMD EPYC), summing to 7.0 min.", "r²SCAN single point, 16 runs: from 28 s (52 atoms, 8 k-points, cell with vacuum) to 16 min (182 atoms, 18 k-points, cell with vacuum) on 16 vCPUs (AMD EPYC), summing to 64 min.", "r²SCAN single point, 5 runs: from 21 s (26 atoms, 40 k-points) to 38 s (52 atoms, 3 k-points, cell with vacuum) on 4 vCPUs (AMD EPYC), summing to 2.5 min.", "r²SCAN single point with band energies, 2 runs (78 atoms, 8 k-points, bands at 18 k-points, cell with vacuum): 60 s to 1.8 min each on 16 vCPUs (AMD EPYC).", "r²SCAN single point with band energies (26 atoms, 32 k-points, bands at 1 k-point): 16 s on 4 vCPUs (AMD EPYC).", "HSE06 single point, 3 runs: from 15 s (26 atoms, 32 k-points) to 73 s (52 atoms, 3 k-points, cell with vacuum) on 16 vCPUs (AMD EPYC), summing to 2.3 min.", "Together these used 35 vCPU-hours.", "These runs were for 6 cuts of its faces together."]}}